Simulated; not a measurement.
{"formula": "MgZr2Ir9", "space_group": "P4/mmm", "property": "plasma frequency and Fermi velocity", "method": {"name": "r²SCAN", "program": "The DFT code and BoltzTraP2 26.3.1", "known_error": "In our tests on 28 metals, its plasma frequencies missed the measured ones by 13% in the median and were mostly too high, most of all in the magnets Fe and FeSn, at 1.7 and 2.6 times the measured."}, "notes": ["BoltzTraP2 interpolated the bands from 6936 irreducible k-points. The sums over the Fermi surface are at 300 K, without spin–orbit coupling. The plasma frequency is Drude's, unscreened. All electrons are taken to have one mean free path λ, which isn't calculated. Correlations that make electrons heavier are left out.", "These are the figures of the magnetic order that is given, and can change much with that order."], "caution": "The crystal's structure or ground state is in some doubt; see the notes after the results.", "structure": {"cell": {"a": 3.945, "c": 11.689}, "sites": [["Mg", "1a", 0, 0, 0], ["Zr", "2g", 0, 0, 0.3292], ["Ir", "1c", 0.5, 0.5, 0], ["Ir", "2e", 0, 0.5, 0.5], ["Ir", "2h", 0.5, 0.5, 0.3324], ["Ir", "4i", 0, 0.5, 0.1612]], "relaxed_in": "r²SCAN", "starting_structure": "a calculated one from the Alexandria database"}, "values": {"plasma_frequency_eV": 5.03, "rms_fermi_velocity_1e5_m_per_s": 4.31, "resistivity_times_mean_free_path_1e-16_ohm_m2": 9.44, "lowest_plasma_frequency_eV": 4.0, "highest_plasma_frequency_eV": 5.47, "resistivity_times_mean_free_path_along_best_axis_1e-16_ohm_m2": 7.85, "resistivity_times_mean_free_path_along_worst_axis_1e-16_ohm_m2": 15.9}, "ground_state": {"method": "r²SCAN", "program": "dft", "energy_above_hull_meV_per_atom": 56, "magnetic_order": "antiferromagnetic"}, "notes_on_the_results": {"notes": ["The plasma frequency is 5.47 eV in the ab plane and 4.00 along c, with a root mean square of 5.03. On their own k-mesh, these sums have 0.79 states per eV and atom at the Fermi level.", "The resistivity times λ is 7.85 × 10⁻¹⁶ Ω m² in the ab plane and 15.9 along c, with a harmonic mean of 9.44.", "The remaining notes are on the crystal's structure and ground state.", "DFT often gives a metal weak moments that the real one lacks, so this one's may not be real.", "The moments vanish in a run with spin–orbit coupling, so the magnetic order that is given may exist only without it."]}, "run_times": {"this_property": ["r²SCAN single point with band energies, 62 runs (24 atoms, 324 k-points, spin-polarised): from 61 s (bands at 36 k-points) to 5.2 min (bands at 239 k-points) on 16 vCPUs, summing to 2.3 h.", "BoltzTraP2, band interpolation and Boltzmann transport, 6 runs (24 atoms, 56 bands): from 21 s (36 irreducible k-points) to 86 s (2,604 irreducible k-points) on 4 vCPUs (AMD EPYC), summing to 4.0 min.", "BoltzTraP2, band interpolation and Boltzmann transport (24 atoms, 56 bands, 6,936 irreducible k-points): 6.5 min on 32 vCPUs (AMD EPYC).", "Together these used 41 vCPU-hours."]}}